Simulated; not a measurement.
{"series": "β-Hydride elimination from Et in MH3Et, in the gas", "what_changes": "the central atom, M", "about": "These values are gathered from the members' own records, and the series may have further members that aren't given here. A pair of members is compared in the methods that have both. The methods disagree on it if two put it in opposite orders, each by more than any stated margin, and it's otherwise too close to tell if one is within that margin. Signs are counted likewise. A percentage is null where the mean size is within the margin. Agreement between methods doesn't show that they're right.", "quantities": [{"quantity": "the reaction's enthalpy at 298 K, in kJ/mol", "methods_and_checks": ["Single points, in Gaussian bases, on PBE0-D3(BJ) structures, with shared vibrational and spin–orbit terms. CCSD(T) is in a triple-zeta basis, with MP2's correction to quadruple zeta. A member may never have been made. The check that follows covers only the members that are marked as within it. On 16 measured enthalpies of reductive elimination (of H2, CH4, SiH4 or a halogen, mostly from groups 13 and 14), ωB97M-V is off by a mean of 11 kJ/mol (3.7%), and passes the marks that were set beforehand."], "members": [{"member": "SiH3Et", "ωB97M-V": 123.8, "PBE0-D3(BJ)": 137.8, "r²SCAN-D4": 128.9, "ωB97M(2)": 123.8, "CCSD(T)": 117.6}, {"member": "GeH3Et", "ωB97M-V": 110.1, "PBE0-D3(BJ)": 124.0, "r²SCAN-D4": 114.7, "ωB97M(2)": 112.3, "CCSD(T)": 107.9}, {"member": "SnH3Et", "ωB97M-V": 103.4, "PBE0-D3(BJ)": 117.1, "r²SCAN-D4": 108.3, "ωB97M(2)": 106.0, "CCSD(T)": 102.6}], "agreement": {"margin": 4.0, "all methods": {"on_each_member's_sign": {"agree": 3, "disagree": 0}, "on_each_pair's_order": {"agree": 3, "disagree": 0}}, "PBE0-D3(BJ) against ωB97M-V": {"on_each_member's_sign": {"agree": 3, "disagree": 0}, "on_each_pair's_order": {"agree": 3, "disagree": 0}, "mean_difference": 13.9, "mean_absolute_difference_as_percent_of_the_mean_size": 12.3, "mean_absolute_difference_in_changes_between_members_as_percent_of_their_mean_size": 1.5}, "r²SCAN-D4 against ωB97M-V": {"on_each_member's_sign": {"agree": 3, "disagree": 0}, "on_each_pair's_order": {"agree": 3, "disagree": 0}, "mean_difference": 4.87, "mean_absolute_difference_as_percent_of_the_mean_size": 4.3, "mean_absolute_difference_in_changes_between_members_as_percent_of_their_mean_size": 2.5}, "ωB97M(2) against ωB97M-V": {"on_each_member's_sign": {"agree": 3, "disagree": 0}, "on_each_pair's_order": {"agree": 3, "disagree": 0}, "mean_difference": 1.6, "mean_absolute_difference_as_percent_of_the_mean_size": 1.4, "mean_absolute_difference_in_changes_between_members_as_percent_of_their_mean_size": 12.7}, "CCSD(T) against ωB97M-V": {"on_each_member's_sign": {"agree": 3, "disagree": 0}, "on_each_pair's_order": {"agree": 3, "disagree": 0}, "mean_difference": -3.07, "mean_absolute_difference_as_percent_of_the_mean_size": 2.7, "mean_absolute_difference_in_changes_between_members_as_percent_of_their_mean_size": 26.5}}}, {"quantity": "the saddle point's enthalpy over the separate reactants at 298 K, in kJ/mol", "methods_and_checks": ["Single points, in Gaussian bases, on PBE0-D3(BJ) structures, with shared vibrational and spin–orbit terms. CCSD(T) is in a triple-zeta basis, with MP2's correction to quadruple zeta. A member may never have been made. The check that follows covers only the members that are marked as within it. A check on 9 measured activation energies (of β-hydride elimination from alkyls of B, Al and Ga, and of the decay of SiH4, Si2H6 and GeH4) missed its marks, as only 5 gave a saddle in PBE0. With ωB97M-V added for such saddles, 9 of the same cases give one, and ωB97M-V is off by a mean of 10 kJ/mol (6.3%), and most on Si2H6, whose saddle lies under its products. Its changes between like molecules are 83% off, and too few are clear for a verdict."]}]}